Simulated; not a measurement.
{"reaction": "V(NtBu)Br3 → V(NtBu)Br2 + Br", "what": "Loss of Br from tribromo(tert-butylimido)vanadium as a radical, in the gas", "ligands": {"NtBu": "tert-butylimido"}, "about": "Each species is calculated as one uncharged molecule in vacuum, in its lowest form found, whatever its form in a real solid, liquid or vapour. Molecules are chosen to fill series, and some have never been made.", "series": ["Loss of Br from M(NtBu)Br3 as a radical, in the gas", "Loss of X from V(NtBu)X3 as a radical, in the gas"], "method": {"program": "The DFT code, in Gaussian basis sets, with all electrons and scalar relativity (X2C).", "structures": "Shapes, conformers and spins were searched with the learned potential OrbMol-v2. The lowest few of each spin were then relaxed in PBE0-D3(BJ), which also gave the harmonic vibrations. That used x2c-TZVPPall on C and H, and the energies' basis on other atoms.", "energies": "Single points on those structures, each with a search for lower electronic states, in x2c-TZVPPall (quadruple zeta from K on) with added diffuse functions, and with no counterpoise correction. Open shells are unrestricted, and so is a singlet where that lowers it. Each species has the spin that is lowest in ωB97M-V, which is the main method. ωB97M(2) is a double hybrid. Its second-order term can fail badly for a partly filled d shell, above all in the first row.", "CCSD(T)": "On restricted Hartree–Fock orbitals, in x2c-TZVPPall, plus MP2's change on going to x2c-QZVPPall with added diffuse functions. Hf to Hg instead have cc-pwCVTZ-PP and cc-pwCVQZ-PP, with core potentials. The valence is correlated, with any shells just under it, and the rest is frozen. It isn't extrapolated to a complete basis.", "thermal_terms": "An ideal gas at 1 bar, of rigid rotors with PBE0-D3(BJ)'s unscaled harmonic vibrations. The entropy of modes under about 100 cm⁻¹ is damped by Grimme's formula. Only one conformer counts, so entropies and free energies of floppy molecules are rough. All the methods share these terms, and the spin–orbit shift.", "charges_and_bond_orders": "Intrinsic charges and spin populations come from the DFT code's own form of intrinsic atomic orbitals, and bond orders are Wiberg–Mayer indices in similar orbitals.", "spin_orbit_coupling": "Only degenerate radicals' first-order lowering is counted, from their PBE0 orbitals, or for a free atom from the DFT code's built-in PBE atom."}, "check_against_measurements": "On 30 measured transition metals' bond enthalpies (nearly all to F, Cl or methyl, and none of them to Zr or Hf), ωB97M-V is off by a mean of 18 kJ/mol (4.8%), and passes the marks that were set beforehand. Its changes between like molecules are 23% off, and 47 of the 49 clear ones have the right sign. The other methods' mean errors are PBE0-D3(BJ) 3.7%, r²SCAN-D4 6.2%, ωB97M(2) 5.3%, CCSD(T) 3.8% on 25. CCSD(T)'s leaves out 1 case with a free Cu atom or opposed spins, withheld by a rule made after this check showed that such values can be far off.", "check_of_the_search": "Of 139 random reactions that were searched again, with 2.5 times the effort and other random starts, 0 of 263 species and 2 of 32 saddles came out over 4 kJ/mol lower. The largest fall in a barrier was 41 kJ/mol (13%). The reaction enthalpies moved by a mean of 0.1 kJ/mol (0.04%). That leaves out 1 whose repeat hadn't ended.", "doubts": ["Some of these results are doubtful; see the notes after them."], "products_less_reactants": {"enthalpy_at_298_K_kJ_per_mol": {"ωB97M-V": 243.7, "PBE0-D3(BJ)": 271.3, "r²SCAN-D4": 308.6, "ωB97M(2)": 329.2, "CCSD(T)": 285.6}, "agreement": "The 5 values agree on its sign. They span 86 kJ/mol, or 35% of ωB97M-V's.", "its_parts_kJ_per_mol": {"ωB97M-V electronic energy": 261.9, "spin–orbit shift": -15.4, "PBE0-D3(BJ) zero-point energy": -4.7, "heating to 298 K": 1.8}, "PBE0-D3(BJ)_entropy_at_298_K_J_per_mol_K": 159, "ωB97M-V_Gibbs_energy_at_1_bar_kJ_per_mol": {"298 K": 196, "500 K": 163, "700 K": 130}, "D3(BJ)_dispersion's_part_of_PBE0's_value_kJ_per_mol": 14.2}, "the_broken_bond_in_PBE0-D3(BJ)": {"ligand": "Br", "distances_Å": {"V–Br": 2.299}, "bond_order": 0.95, "relaxed_force_constant_N_per_m": 211, "ligand's_intrinsic_charge_e": -0.33, "ligand's_Bader_charge_e": -0.48, "electronic_energy_to_part_the_unrelaxed_fragments_kJ_per_mol": 315, "their_relaxation_afterwards_kJ_per_mol": {"the rest": -26, "the ligand": 0}}, "ceilings_on_the_rate": {"method": "A rough ceiling, as no path was searched: the equilibrium constant, times the rate at which the two products would rejoin if every collision of hard spheres 5 Å across did so, and at most kT/h. A barrier to rejoining, a change of spin or the need to line up makes the real rate lower, perhaps by powers of ten. It's the forward rate alone, in the high-pressure limit, so a small molecule at a reactor's pressure can be far slower, and a surface far faster. The rates aren't checked against measurements, and an error of 10 kJ/mol changes one 8-fold at 300 °C. The methods share their entropies, whose error can be tenfold too, and isn't in the spread.", "200 °C": {"log10_of_the_rate_per_s": {"ωB97M-V": -8.8, "PBE0-D3(BJ)": -11.9, "r²SCAN-D4": -16.0, "ωB97M(2)": -18.3, "CCSD(T)": -13.4}, "spread_across_methods_in_powers_of_ten": 9.4, "in_ωB97M-V": {"set_by": "the products' parting", "ΔH_kJ_per_mol": 243, "log10_of_the_prefactor_of_exp(−ΔH/RT)_per_s": 18.1}}, "300 °C": {"log10_of_the_rate_per_s": {"ωB97M-V": -4.1, "PBE0-D3(BJ)": -6.6, "r²SCAN-D4": -10.0, "ωB97M(2)": -11.9, "CCSD(T)": -7.9}, "spread_across_methods_in_powers_of_ten": 7.8, "in_ωB97M-V": {"set_by": "the products' parting", "ΔH_kJ_per_mol": 243, "log10_of_the_prefactor_of_exp(−ΔH/RT)_per_s": 18.0}}, "400 °C": {"log10_of_the_rate_per_s": {"ωB97M-V": -0.8, "PBE0-D3(BJ)": -3.0, "r²SCAN-D4": -5.9, "ωB97M(2)": -7.5, "CCSD(T)": -4.1}, "spread_across_methods_in_powers_of_ten": 6.6, "in_ωB97M-V": {"set_by": "the products' parting", "ΔH_kJ_per_mol": 243, "log10_of_the_prefactor_of_exp(−ΔH/RT)_per_s": 18.0}}}, "species": [{"species": "V(NtBu)Br3", "name": "tribromo(tert-butylimido)vanadium", "formula": "C4H9Br3NV", "spin": "singlet", "starts_relaxed": {"by the learned potential": 24, "by DFT, until clearly higher": 2}, "in_PBE0-D3(BJ)": {"bonds_to_the_centre": [{"ligand": "NtBu", "count": 1, "distances_Å": {"V–N": 1.582}, "bond_order": 2.24, "relaxed_force_constant_N_per_m": 805, "ligand's_intrinsic_charge_e": -0.03}, {"ligand": "Br", "count": 3, "distances_Å": {"V–Br": 2.299}, "bond_order": 0.95, "relaxed_force_constant_N_per_m": 211, "ligand's_intrinsic_charge_e": -0.33}], "angles_degrees": {"Br–V–Br": [113], "Br–V–N": [106]}, "centre's_charge_e": {"intrinsic": 1.01, "Bader": 1.81}, "dipole_moment_D": 4.02, "highest_filled_level_eV": -7.89, "orbital_gap_eV": 4.56, "zero_point_energy_kJ_per_mol": 341.4, "entropy_at_298_K_J_per_mol_K": 490, "strongest_harmonic_infrared_bands_[cm⁻¹,km/mol]": [[396, 117], [529, 54], [1319, 167], [3059, 38], [3144, 34]], "atoms_Å": "V 0.000 0.000 0.000; C -1.562 -3.357 0.741; C -2.139 -1.948 0.853; C -3.330 -1.765 -0.085; C -2.517 -1.621 2.295; N -1.119 -1.024 0.448; H -2.322 -4.084 1.033; H -0.697 -3.473 1.395; H -1.252 -3.567 -0.283; H -3.045 -1.976 -1.115; H -3.708 -0.744 -0.033; H -4.129 -2.450 0.206; H -2.903 -0.604 2.371; H -3.288 -2.315 2.633; H -1.651 -1.712 2.951; Br 0.584 1.162 1.896; Br -0.977 1.332 -1.599; Br 1.720 -1.277 -0.833"}}, {"species": "V(NtBu)Br2", "name": "dibromo(tert-butylimido)vanadium", "formula": "C4H9Br2NV", "spin": "doublet", "⟨S²⟩_in_ωB97M-V": 0.8, "starts_relaxed": {"by the learned potential": 32, "by DFT, until clearly higher": 1}, "in_PBE0-D3(BJ)": {"bonds_to_the_centre": [{"ligand": "NtBu", "count": 1, "distances_Å": {"V–N": 1.606}, "bond_order": 2.17, "relaxed_force_constant_N_per_m": 705, "ligand's_intrinsic_charge_e": -0.17}, {"ligand": "Br", "count": 2, "distances_Å": {"V–Br": 2.326}, "bond_order": 0.84, "relaxed_force_constant_N_per_m": 195, "ligand's_intrinsic_charge_e": -0.45}], "angles_degrees": {"Br–V–Br": [132], "Br–V–N": [114]}, "centre's_charge_e": {"intrinsic": 1.07, "Bader": 1.68}, "centre's_intrinsic_spin_population": 1.36, "dipole_moment_D": 3.51, "highest_filled_level_eV": -7.61, "orbital_gap_eV": 4.47, "zero_point_energy_kJ_per_mol": 336.7, "entropy_at_298_K_J_per_mol_K": 475, "strongest_harmonic_infrared_bands_[cm⁻¹,km/mol]": [[404, 86], [505, 49], [1291, 191], [3055, 50], [3139, 46]], "atoms_Å": "V 0.000 0.000 0.000; C 2.648 -2.069 -1.794; C 2.659 -0.611 -1.342; C 3.763 -0.374 -0.313; C 2.825 0.328 -2.535; N 1.402 -0.323 -0.714; H 1.847 -2.242 -2.513; H 2.496 -2.733 -0.942; H 3.599 -2.318 -2.267; H 3.754 0.662 0.027; H 4.736 -0.584 -0.762; H 3.630 -1.027 0.550; H 2.025 0.172 -3.260; H 3.781 0.138 -3.026; H 2.798 1.369 -2.211; Br -1.020 -1.860 0.956; Br -0.617 2.241 -0.103"}}, {"species": "Br", "name": "bromine atom", "formula": "Br", "smiles": "[Br]", "spin": "doublet", "⟨S²⟩_in_ωB97M-V": 0.752}], "notes_on_the_results": {"doubts": ["ωB97M-V's reaction energy is 42 kJ/mol below CCSD(T)'s 304 (both electronic), so the main value is unsure."]}, "run_times": ["search over shapes, conformers and spins, with the learned potential OrbMol-v2, 2 runs (17 to 18 atoms): 77 s each on 4 vCPUs (AMD EPYC).", "PBE0-D3(BJ) relaxations and vibrations, in the DFT code, 2 runs (17 to 18 atoms): 452 to 715 s each on 8 vCPUs (AMD EPYC).", "single points in four functionals, with PBE0's charges and bond orders, in the DFT code, 2 runs (17 to 18 atoms): 305 to 525 s each on 8 vCPUs (AMD EPYC).", "PBE0-D3(BJ) relaxations and vibrations, in the DFT code (1 atoms): 7 s on 4 vCPUs (Intel Xeon).", "single points in four functionals, with PBE0's charges and bond orders, in the DFT code (1 atoms): 12 s on 4 vCPUs (Intel Xeon).", "CCSD(T) in a triple-zeta basis, and MP2 in a quadruple-zeta one, in the DFT code, 2 runs (17 to 18 atoms): 54 to 172 s each on one H200.", "CCSD(T) in a triple-zeta basis, and MP2 in a quadruple-zeta one, in the DFT code (1 atoms): 4 s on 4 vCPUs (AMD EPYC).", "PBE0-D3(BJ) single points of the two unrelaxed fragments, in the DFT code (17 atoms): 38 s on 8 vCPUs (AMD EPYC)."]}